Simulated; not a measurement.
{"formula": "Pt2GaSn", "space_group": "P2_1/m", "property": "surface energy and work function", "of": {"face": "(0 0 1)", "termination": "Sn, with 2 Pt at 1.27 Å beneath it as cut"}, "method": {"name": "r²SCAN on a slab", "program": "dft", "known_error": "In our r²SCAN tests, work functions were 0.2 eV too low on average and up to 0.7 (37 faces of 16 crystals), and five elements' mean surface energies within 21% of measurement; compounds' are untested."}, "notes": ["The surface stress is rough: in our test on one face of a metal, it went from 0.8 to 1.9 N/m with the mesh and the thickness.", "The cut breaks 18.0 Pt–Sn (2.75 Å) bonds per nm², for the two new faces together.", "The slab is bare and stoichiometric. A learned potential (PET-OMat) chose its cut and starting positions, from which r²SCAN relaxed it. A reconstruction may have been missed, and no other thickness was tried.", "The values leave out spin–orbit coupling."], "structure": {"cell": {"a": 4.042, "b": 5.49, "c": 6.61, "beta": 96.42}, "sites": [["Pt", "4f", 0.2052, 0.0014, 0.2214], ["Ga", "2e", 0.6793, 0.25, 0.0928], ["Sn", "2e", 0.2605, 0.25, 0.5855]], "relaxed_in": "r²SCAN", "starting_structure": "a calculated one from the Alexandria database", "slab": {"atoms": 16, "thickness_A": 13.1, "surface_cell": {"a": 4.04, "b": 5.49, "gamma": 90.0}}}, "values": {"surface_energy_J_per_m2": 1.0, "work_function_eV": 4.44, "tensile_surface_stress_averaged_over_directions_N_per_m": 0.5, "outer_atoms_move_out_from_slab_middle_A": {"Sn": -0.05}}, "ground_state": {"method": "r²SCAN", "program": "dft", "energy_above_hull_meV_per_atom": 9, "magnetic_order": "none"}, "notes_on_the_results": {"notes": ["Another cut of this face gives 1.05 J/m²."]}, "run_times": {"this_property": ["The learned potential PET-OMat, first guess at the structure, which DFT may not use (8 atoms): 21 s on 4 vCPUs (AMD EPYC).", "The learned potential PET-OMat, screening and relaxations of candidate slabs, 4 runs (at most 112 atoms): from 29 s (1 face) to 5.6 min (15 faces) on 16 vCPUs (AMD EPYC), summing to 8.0 min.", "r²SCAN relaxation in a fixed cell, 5 runs (cell with vacuum): from 15 s (16 atoms, 63 k-points, 6 steps) to 77 s (24 atoms, 42 k-points, 5 steps) on 16 vCPUs, summing to 3.3 min.", "r²SCAN single point, 8 runs: from 12 s (8 atoms, 1,400 k-points) to 57 s (24 atoms, 98 k-points, cell with vacuum) on 16 vCPUs, summing to 4.2 min.", "Together these used 4.1 vCPU-hours.", "These runs were for 5 cuts of its faces together."]}}